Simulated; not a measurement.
{"material": "amorphous Si₈₀Al₂₀ oxynitride with 71% N", "family": "silicate glasses and oxynitrides", "design": {"base": "Si", "second": "Al", "second_percent": 20, "third": null, "third_percent": 0, "fourth": null, "fourth_percent": 0, "nitrogen": 71}, "nominal_atomic_percent": {"Al": 8.33, "N": 41.44, "O": 16.93, "Si": 33.3}, "method": "One cell of this glass, which learned potentials quenched from the melt and DFT then relaxed. One cell's values scatter about the glass's. Springs kept the hot anions from pairing. So fast a quench leaves more disorder than a real glass has, and the composition may really crystallise or unmix. VASP then calculated the cells in r²SCAN+rVV10 at one k-point, without spin. A cell counts as relaxed if no force is over 0.15 eV/Å. A learned potential proposes how the ions follow a strain or a field, and directions in which it slides are pinned. That can leave one cell's modulus a fifth too high. The moduli are Voigt's averages, an upper bound. Neighbours are counted within 1.32 times the cation's usual distance to its three nearest anions, and their means are over the cations. The mean bond length averages each kind of bond's median. The formation energy is from the elements' crystals and molecules, whose runs had their own cutoff and k-meshes, with no correction. The electrons' responses are plain r²SCAN's. The spectrum is of independent electrons on a finer mesh, with the empty bands raised by HSE06's shift. Tauc's line is fitted where α is 30,000 to 200,000 per cm, and no gap is given where it ends well below the cells' lowest transitions. The index is at 633 nm, from ε∞ in a finite field, with that spectrum's dispersion.", "check_against_measurements": {"summary": "Against measurements on dense films and bulk glasses of oxides and oxynitrides, this method's mean error, and its root-mean-square error in a change, were: density 1% low and 5% (45 cases); Young's modulus 18% low and 21% (29 cases); index 1% high and 3% (34 cases); dielectric constant κ 3% low and 37% (76 cases); Tauc gap 13% low and 23% (31 cases, and 1 with no value). Over amorphous materials of all sorts, they were 1% high and 2% for 50 bond lengths, and 1% high and 13% for 53 coordination numbers. No formation energy or thermal conductivity was compared.", "properties": {"density": {"bar": "met", "least_change_taken_as_resolved": "12%"}, "Young's modulus": {"bar": "missed, with an error in a change of 21% (23% among films), against a bar of 11% and 64% for predicting no change", "least_change_taken_as_resolved": "26%"}, "refractive index": {"bar": "missed, with an error in a change of 4.1% among films, against a bar of 3.5% and 19% for predicting no change", "least_change_taken_as_resolved": "7%"}, "dielectric constant κ": {"bar": "missed, with an error in a change of 37% (45% among films), against a bar of 15% and 90% for predicting no change", "least_change_taken_as_resolved": "45%"}, "Tauc gap": {"bar": "missed, with an error in a change of 23%, against a bar of 9% and 39% for predicting no change", "least_change_taken_as_resolved": "26%"}, "mean bond length": {"bar": "missed, with an error in a change of 2.7% among films, against a bar of 2% and 22% for predicting no change", "least_change_taken_as_resolved": "4%"}, "mean coordination number": {"bar": "missed, with an error in a change of 13% (15% among films), against a bar of 10% and 69% for predicting no change", "least_change_taken_as_resolved": "17%"}}}, "atoms_in_the_cell": {"Al": 8, "N": 42, "O": 17, "Si": 34}, "density_g_per_cm3": 3.05, "youngs_modulus_gpa": 213.001, "mean_coordination": 4.048, "mean_bond_length_angstrom": 1.755, "formation_energy_ev_per_atom": -1.586, "static_dielectric_constant": 9.54, "refractive_index": 1.941, "tauc_gap_ev": 4.782, "bulk_modulus_gpa": 136.138, "shear_modulus_gpa": 85.941, "electronic_dielectric_constant": 3.676, "hse06_gap_between_levels_at_gamma_ev": 4.522, "failures": [], "structure_from_the_learned_potential": {"cubic_cell_side_angstrom": 10.352, "positions_angstrom": {"Al": [[1.603, 0.197, 0.097], [1.24, 9.516, 5.378], [9.808, 7.287, 0.432], [4.405, 6.327, 8.868], [3.197, 3.195, 0.342], [6.32, 0.432, 1.866], [8.727, 8.086, 3.788], [3.404, 6.916, 1.672]], "N": [[7.889, 9.845, 4.042], [9.33, 2.636, 10.33], [3.217, 0.819, 7.207], [9.65, 4.3, 5.522], [0.448, 5.759, 3.789], [8.587, 0.145, 9.09], [1.035, 1.34, 9.045], [2.0, 0.061, 2.432], [5.68, 4.957, 8.789], [5.239, 5.679, 6.002], [0.114, 9.178, 0.841], [2.945, 9.545, 9.563], [0.311, 8.495, 3.975], [7.34, 9.457, 1.138], [7.111, 4.269, 6.123], [1.78, 4.005, 9.657], [3.06, 6.937, 5.002], [1.157, 2.502, 6.488], [4.843, 3.864, 1.017], [4.896, 0.558, 2.969], [1.655, 2.081, 1.033], [0.589, 6.75, 6.024], [8.8, 6.793, 2.174], [0.524, 5.884, 0.847], [8.4, 7.901, 9.884], [5.794, 0.972, 5.46], [1.159, 2.925, 3.69], [7.529, 1.822, 2.269], [5.535, 8.275, 9.392], [8.948, 2.147, 4.78], [9.357, 3.978, 2.523], [6.423, 5.428, 3.29], [2.974, 9.426, 4.697], [4.29, 8.636, 7.088], [8.166, 6.687, 4.977], [6.744, 2.439, 9.622], [8.832, 2.306, 7.418], [1.542, 8.968, 7.156], [7.114, 9.176, 6.836], [3.31, 1.739, 4.48], [7.464, 4.506, 0.849], [5.584, 0.479, 8.156]], "O": [[9.92, 0.97, 2.58], [3.962, 2.197, 9.492], [3.777, 5.543, 2.656], [9.52, 10.322, 6.527], [1.971, 7.642, 2.389], [5.177, 0.32, 0.378], [4.912, 2.971, 7.029], [0.874, 6.737, 8.857], [6.292, 6.781, 1.037], [2.85, 4.266, 5.474], [4.267, 8.423, 1.405], [5.558, 8.553, 4.762], [9.431, 8.121, 7.665], [3.142, 6.326, 10.256], [5.219, 3.329, 3.742], [3.255, 5.902, 7.609], [0.706, 0.706, 4.922]], "Si": [[5.374, 1.432, 9.503], [1.094, 1.584, 2.595], [5.738, 4.411, 7.127], [6.736, 5.624, 5.002], [2.966, 9.537, 7.809], [0.684, 2.712, 10.076], [9.689, 5.933, 5.244], [3.325, 0.223, 3.565], [1.585, 5.662, 9.898], [7.338, 5.869, 1.923], [1.014, 8.975, 2.422], [8.636, 9.515, 7.607], [6.621, 9.752, 5.227], [0.595, 7.609, 7.471], [1.4, 7.018, 4.431], [8.359, 3.123, 1.395], [1.943, 1.754, 7.738], [10.081, 1.428, 6.069], [10.078, 5.546, 2.287], [3.522, 5.644, 6.011], [4.029, 8.333, 5.353], [6.878, 8.051, 0.224], [9.963, 3.508, 4.048], [4.363, 9.216, 0.037], [4.86, 1.348, 6.863], [5.034, 4.521, 2.641], [4.975, 1.801, 4.133], [5.742, 9.148, 7.848], [8.516, 1.027, 3.461], [2.174, 2.841, 5.066], [8.759, 9.514, 0.155], [8.429, 3.297, 6.146], [8.387, 1.905, 9.023], [6.14, 4.028, 10.197]]}}, "structure_relaxed_by_dft": {"cubic_cell_side_angstrom": 10.341, "positions_angstrom": {"Al": [[1.635, 0.21, 0.12], [1.223, 9.497, 5.348], [10.031, 7.334, 0.039], [4.417, 6.338, 8.875], [3.193, 3.18, 0.362], [6.334, 0.407, 1.874], [8.672, 8.056, 3.764], [3.406, 6.894, 1.707]], "N": [[7.872, 9.843, 4.029], [9.315, 2.645, 10.311], [3.226, 0.821, 7.196], [9.626, 4.312, 5.529], [0.4, 5.745, 3.77], [8.586, 0.14, 9.09], [1.042, 1.33, 9.037], [1.996, 0.038, 2.403], [5.669, 4.954, 8.797], [5.219, 5.682, 6.032], [0.163, 9.159, 0.778], [2.954, 9.526, 9.55], [0.275, 8.481, 3.951], [7.344, 9.414, 1.142], [7.084, 4.255, 6.113], [1.776, 3.997, 9.655], [3.055, 6.915, 4.998], [1.153, 2.481, 6.465], [4.824, 3.86, 1.038], [4.902, 0.538, 2.971], [1.655, 2.079, 1.04], [0.601, 6.756, 5.998], [8.7, 6.794, 2.254], [0.517, 5.931, 0.835], [8.409, 7.86, 9.879], [5.798, 0.97, 5.471], [1.17, 2.934, 3.679], [7.525, 1.813, 2.259], [5.527, 8.23, 9.382], [8.949, 2.165, 4.761], [9.347, 4.003, 2.496], [6.361, 5.441, 3.314], [2.958, 9.396, 4.674], [4.293, 8.625, 7.074], [8.131, 6.696, 5.025], [6.738, 2.434, 9.622], [8.81, 2.295, 7.398], [1.551, 8.986, 7.135], [7.121, 9.166, 6.832], [3.305, 1.725, 4.453], [7.432, 4.504, 0.873], [5.579, 0.465, 8.165]], "O": [[9.911, 0.95, 2.564], [3.967, 2.18, 9.516], [3.719, 5.502, 2.676], [9.535, 10.312, 6.508], [1.973, 7.602, 2.475], [5.187, 0.292, 0.392], [4.9, 2.968, 7.053], [0.85, 6.814, 8.91], [6.246, 6.759, 1.033], [2.851, 4.249, 5.502], [4.233, 8.411, 1.423], [5.556, 8.539, 4.758], [9.446, 8.134, 7.677], [3.146, 6.323, 10.271], [5.226, 3.307, 3.755], [3.219, 5.921, 7.64], [0.71, 0.705, 4.876]], "Si": [[5.377, 1.418, 9.513], [1.094, 1.58, 2.603], [5.729, 4.404, 7.14], [6.711, 5.629, 5.019], [2.98, 9.531, 7.798], [0.679, 2.696, 10.065], [9.658, 5.947, 5.257], [3.321, 0.203, 3.541], [1.616, 5.636, 9.919], [7.293, 5.865, 1.953], [0.991, 8.952, 2.408], [8.633, 9.528, 7.598], [6.618, 9.743, 5.223], [0.614, 7.629, 7.42], [1.414, 7.008, 4.347], [8.346, 3.125, 1.394], [1.928, 1.731, 7.712], [10.073, 1.436, 6.027], [9.986, 5.618, 2.248], [3.499, 5.644, 6.034], [4.023, 8.313, 5.344], [6.89, 8.001, 0.225], [9.992, 3.597, 4.022], [4.365, 9.187, 0.042], [4.864, 1.347, 6.873], [5.001, 4.502, 2.665], [4.977, 1.776, 4.137], [5.744, 9.13, 7.841], [8.51, 1.039, 3.458], [2.18, 2.833, 5.053], [8.757, 9.476, 0.162], [8.41, 3.288, 6.122], [8.373, 1.905, 9.011], [6.124, 4.022, 10.204]]}}, "run_times": ["melt and quench on the learned potential PET-MAD-S 1.6 (with VASP's single points, to correct its pressure), 5 runs (101 to 103 atoms): 7,047 to 7,834 s each on 4 vCPUs (AMD EPYC).", "r²SCAN+rVV10 relaxation in VASP, 6 runs (101 to 103 atoms): 173 to 440 s each on 16 vCPUs (AMD EPYC, Intel Xeon).", "r²SCAN response to a field in VASP, 4 runs (101 to 103 atoms): 384 to 820 s each on 16 vCPUs (AMD EPYC, Intel Xeon).", "r²SCAN+rVV10 force constants in VASP, 4 runs (101 to 103 atoms): 318 to 781 s each on 16 vCPUs (AMD EPYC, Intel Xeon).", "r²SCAN+rVV10 elastic constants in VASP, 6 runs (101 to 103 atoms): 555 to 889 s each on 16 vCPUs (AMD EPYC, Intel Xeon).", "HSE06 levels in VASP, 4 runs (101 to 103 atoms): 107 to 156 s each on 16 vCPUs (AMD EPYC).", "r²SCAN optical spectrum in VASP, 4 runs (101 to 103 atoms): 425 to 546 s each on 16 vCPUs (AMD EPYC).", "melt and quench on the learned potential PET-MAD-S 1.6 (101 atoms): 3,283 s on 4 vCPUs (Intel Xeon)."]}